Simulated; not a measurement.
{"series": "Ions by the loss of X from InCl2X, in the gas", "what_changes": "the ligand X", "about": "These values are gathered from the members' own records, and the series may have further members that aren't given here. A pair of members is compared in the methods that have both. The methods disagree on it if two put it in opposite orders, each by more than any stated margin, and it's otherwise too close to tell if one is within that margin. Signs are counted likewise. A percentage is null where the mean size is within the margin. Agreement between methods doesn't show that they're right.", "quantities": [{"quantity": "the threshold at 0 K of dissociative attachment, with the electron on what is lost, in eV", "methods_and_checks": ["A threshold is the least energy that an electron has to bring for the parts at rest, with no barrier or resonance calculated, and a negative one means that the step gives out energy. Single points in PySCF, in a triple-zeta basis with diffuse functions (quadruple zeta for CCSD(T)), on ωB97X-D3(BJ) structures, with a shared spin–orbit shift and, unless the value is vertical, zero-point energy. A member may never have been made. Each ion has the lowest form that any start reached. Other isomers weren't searched for, and may lie lower. Thresholds of attachment aren't checked against measurements."], "members": [{"member": "e⁻ + InCpCl2 → InCl2 + Cp⁻ (X = Cp)", "ωB97M-V": 0.41, "PBE0-D3(BJ)": 0.4, "r²SCAN-D4": 0.36, "B2GP-PLYP-D3(BJ)": 0.47, "CCSD(T)": 0.47}, {"member": "e⁻ + InHCl2 → InCl2 + H⁻ (X = H)", "ωB97M-V": 2.13, "PBE0-D3(BJ)": 2.13, "r²SCAN-D4": 2.05, "B2GP-PLYP-D3(BJ)": 2.23, "CCSD(T)": 2.16}, {"member": "e⁻ + InMeCl2 → InCl2 + CH3⁻ (X = Me)", "ωB97M-V": 2.65, "PBE0-D3(BJ)": 2.64, "r²SCAN-D4": 2.53, "B2GP-PLYP-D3(BJ)": 2.66, "CCSD(T)": 2.64}, {"member": "e⁻ + InEtCl2 → InCl2 + C2H5⁻ (X = Et)", "ωB97M-V": 2.75, "PBE0-D3(BJ)": 2.75, "r²SCAN-D4": 2.64, "B2GP-PLYP-D3(BJ)": 2.79, "CCSD(T)": 2.76}, {"member": "e⁻ + In(CH2tBu)Cl2 → InCl2 + CH2tBu⁻ (X = CH2tBu, neopentyl)", "ωB97M-V": 2.58, "PBE0-D3(BJ)": 2.58, "r²SCAN-D4": 2.42, "B2GP-PLYP-D3(BJ)": 2.63}, {"member": "e⁻ + In(CH2SiMe3)Cl2 → InCl2 + CH2SiMe3⁻ (X = CH2SiMe3, trimethylsilylmethyl)", "ωB97M-V": 1.93, "PBE0-D3(BJ)": 1.94, "r²SCAN-D4": 1.81, "B2GP-PLYP-D3(BJ)": 2.0}, {"member": "e⁻ + In(CH2Ph)Cl2 → InCl2 + CH2Ph⁻ (X = CH2Ph, benzyl)", "ωB97M-V": 1.31, "PBE0-D3(BJ)": 1.23, "r²SCAN-D4": 1.08, "B2GP-PLYP-D3(BJ)": 1.34}, {"member": "e⁻ + InPhCl2 → InCl2 + Ph⁻ (X = Ph)", "ωB97M-V": 2.01, "PBE0-D3(BJ)": 2.06, "r²SCAN-D4": 1.95, "B2GP-PLYP-D3(BJ)": 2.12, "CCSD(T)": 2.07}, {"member": "e⁻ + In(SiMe3)Cl2 → InCl2 + SiMe3⁻ (X = SiMe3, trimethylsilyl)", "ωB97M-V": 2.0, "PBE0-D3(BJ)": 2.04, "r²SCAN-D4": 1.95, "B2GP-PLYP-D3(BJ)": 2.12, "CCSD(T)": 1.96}, {"member": "e⁻ + In(SiCl3)Cl2 → InCl2 + SiCl3⁻ (X = SiCl3, trichlorosilyl)", "ωB97M-V": -0.45, "PBE0-D3(BJ)": -0.37, "r²SCAN-D4": -0.41, "B2GP-PLYP-D3(BJ)": -0.3, "CCSD(T)": -0.35}, {"member": "e⁻ + InFCl2 → InCl2 + F⁻ (X = F)", "ωB97M-V": 1.15, "PBE0-D3(BJ)": 1.08, "r²SCAN-D4": 1.12, "B2GP-PLYP-D3(BJ)": 1.05, "CCSD(T)": 1.2}, {"member": "e⁻ + InCl3 → InCl2 + Cl⁻ (X = Cl)", "ωB97M-V": 0.1, "PBE0-D3(BJ)": 0.07, "r²SCAN-D4": 0.03, "B2GP-PLYP-D3(BJ)": 0.08, "CCSD(T)": 0.15}, {"member": "e⁻ + InCl2Br → InCl2 + Br⁻ (X = Br)", "ωB97M-V": -0.1, "PBE0-D3(BJ)": -0.13, "r²SCAN-D4": -0.18, "B2GP-PLYP-D3(BJ)": -0.08, "CCSD(T)": -0.07}, {"member": "e⁻ + InCl2I → InCl2 + I⁻ (X = I)", "ωB97M-V": -0.36, "PBE0-D3(BJ)": -0.37, "r²SCAN-D4": -0.44, "B2GP-PLYP-D3(BJ)": -0.27, "CCSD(T)": -0.33}, {"member": "e⁻ + InCl2(NH2) → InCl2 + NH2⁻ (X = NH2, amido)", "ωB97M-V": 2.28, "PBE0-D3(BJ)": 2.24, "r²SCAN-D4": 2.15, "B2GP-PLYP-D3(BJ)": 2.23, "CCSD(T)": 2.26}, {"member": "e⁻ + InCl2(NHtBu) → InCl2 + NHtBu⁻ (X = NHtBu, tert-butylamido)", "ωB97M-V": 2.02, "PBE0-D3(BJ)": 1.97, "r²SCAN-D4": 1.84, "B2GP-PLYP-D3(BJ)": 2.04}, {"member": "e⁻ + InCl2(NMe2) → InCl2 + NMe2⁻ (X = NMe2, dimethylamido)", "ωB97M-V": 1.9, "PBE0-D3(BJ)": 1.8, "r²SCAN-D4": 1.68, "B2GP-PLYP-D3(BJ)": 1.94, "CCSD(T)": 1.97}, {"member": "e⁻ + InCl2(NEtMe) → InCl2 + NEtMe⁻ (X = NEtMe, ethylmethylamido)", "ωB97M-V": 1.81, "PBE0-D3(BJ)": 1.71, "r²SCAN-D4": 1.59, "B2GP-PLYP-D3(BJ)": 1.84, "CCSD(T)": 1.87}, {"member": "e⁻ + InCl2(NEt2) → InCl2 + NEt2⁻ (X = NEt2, diethylamido)", "ωB97M-V": 1.72, "PBE0-D3(BJ)": 1.63, "r²SCAN-D4": 1.49, "B2GP-PLYP-D3(BJ)": 1.77}, {"member": "e⁻ + InCl2(NiPr2) → InCl2 + NiPr2⁻ (X = NiPr2, diisopropylamido)", "ωB97M-V": 1.72, "PBE0-D3(BJ)": 1.64, "r²SCAN-D4": 1.48, "B2GP-PLYP-D3(BJ)": 1.77}, {"member": "e⁻ + InCl2(NC4H8) → InCl2 + NC4H8⁻ (X = NC4H8, pyrrolidino)", "ωB97M-V": 1.82, "PBE0-D3(BJ)": 1.73, "r²SCAN-D4": 1.57, "B2GP-PLYP-D3(BJ)": 1.84, "CCSD(T)": 1.84}, {"member": "e⁻ + InCl2(NSi2H6) → InCl2 + NSi2H6⁻ (X = NSi2H6, disilylamido)", "ωB97M-V": 0.25, "PBE0-D3(BJ)": 0.19, "r²SCAN-D4": 0.06, "B2GP-PLYP-D3(BJ)": 0.39, "CCSD(T)": 0.33}, {"member": "e⁻ + InCl2(hmds) → InCl2 + hmds⁻ (X = hmds, bis(trimethylsilyl)amido)", "ωB97M-V": 0.75, "PBE0-D3(BJ)": 0.75, "r²SCAN-D4": 0.62, "B2GP-PLYP-D3(BJ)": 0.86}, {"member": "e⁻ + InCl2(OH) → InCl2 + OH⁻ (X = OH, hydroxo)", "ωB97M-V": 1.77, "PBE0-D3(BJ)": 1.73, "r²SCAN-D4": 1.71, "B2GP-PLYP-D3(BJ)": 1.7, "CCSD(T)": 1.78}, {"member": "e⁻ + InCl2(OMe) → InCl2 + OCH3⁻ (X = OMe, methoxo)", "ωB97M-V": 1.38, "PBE0-D3(BJ)": 1.27, "r²SCAN-D4": 1.24, "B2GP-PLYP-D3(BJ)": 1.38, "CCSD(T)": 1.45}, {"member": "e⁻ + InCl2(OEt) → InCl2 + OEt⁻ (X = OEt, ethoxo)", "ωB97M-V": 1.32, "PBE0-D3(BJ)": 1.21, "r²SCAN-D4": 1.16, "B2GP-PLYP-D3(BJ)": 1.32, "CCSD(T)": 1.38}, {"member": "e⁻ + InCl2(OtBu) → InCl2 + OtBu⁻ (X = OtBu, tert-butoxo)", "ωB97M-V": 1.27, "PBE0-D3(BJ)": 1.18, "r²SCAN-D4": 1.12, "B2GP-PLYP-D3(BJ)": 1.28}, {"member": "e⁻ + InCl2(OCH2CF3) → InCl2 + OCH2CF3⁻ (X = OCH2CF3, 2,2,2-trifluoroethoxo)", "ωB97M-V": 0.68, "PBE0-D3(BJ)": 0.56, "r²SCAN-D4": 0.55, "B2GP-PLYP-D3(BJ)": 0.66}, {"member": "e⁻ + InCl2(OPh) → InCl2 + OPh⁻ (X = OPh, phenoxo)", "ωB97M-V": 0.02, "PBE0-D3(BJ)": -0.1, "r²SCAN-D4": -0.14, "B2GP-PLYP-D3(BJ)": 0.02}, {"member": "e⁻ + InCl2(OSiH3) → InCl2 + SiH3O⁻ (X = OSiH3, siloxo)", "ωB97M-V": 0.48, "PBE0-D3(BJ)": 0.4, "r²SCAN-D4": 0.34, "B2GP-PLYP-D3(BJ)": 0.52, "CCSD(T)": 0.54}, {"member": "e⁻ + InCl2(OSiMe3) → InCl2 + OSiMe3⁻ (X = OSiMe3, trimethylsiloxo)", "ωB97M-V": 0.8, "PBE0-D3(BJ)": 0.77, "r²SCAN-D4": 0.69, "B2GP-PLYP-D3(BJ)": 0.83}, {"member": "e⁻ + InCl2(SMe) → InCl2 + SMe⁻ (X = SMe, methanethiolato)", "ωB97M-V": 1.0, "PBE0-D3(BJ)": 1.02, "r²SCAN-D4": 0.95, "B2GP-PLYP-D3(BJ)": 1.05, "CCSD(T)": 1.03}, {"member": "e⁻ + InCl2(StBu) → InCl2 + StBu⁻ (X = StBu, tert-butanethiolato)", "ωB97M-V": 0.89, "PBE0-D3(BJ)": 0.92, "r²SCAN-D4": 0.82, "B2GP-PLYP-D3(BJ)": 0.96}, {"member": "e⁻ + InCl2(hfac) → InCl2 + hfac⁻ (X = hfac, hexafluoroacetylacetonato)", "ωB97M-V": -0.22, "PBE0-D3(BJ)": -0.33, "r²SCAN-D4": -0.34, "B2GP-PLYP-D3(BJ)": -0.21}, {"member": "e⁻ + InCl2(Me-amd) → InCl2 + Me-amd⁻ (X = Me-amd, N,N'-dimethylacetamidinato)", "ωB97M-V": 1.84, "PBE0-D3(BJ)": 1.78, "r²SCAN-D4": 1.69, "B2GP-PLYP-D3(BJ)": 1.9}, {"member": "e⁻ + InCl2(iPr-amd) → InCl2 + iPr-amd⁻ (X = iPr-amd, N,N'-diisopropylacetamidinato)", "ωB97M-V": 1.8, "PBE0-D3(BJ)": 1.74, "r²SCAN-D4": 1.63, "B2GP-PLYP-D3(BJ)": 1.87}, {"member": "e⁻ + InCl2(dmae) → InCl2 + dmae⁻ (X = dmae, 2-dimethylaminoethoxo)", "ωB97M-V": 2.29, "PBE0-D3(BJ)": 2.13, "r²SCAN-D4": 2.07, "B2GP-PLYP-D3(BJ)": 2.36}, {"member": "e⁻ + InCl2(dmp) → InCl2 + dmp⁻ (X = dmp, 3-dimethylaminopropyl)", "ωB97M-V": 3.55, "PBE0-D3(BJ)": 3.5, "r²SCAN-D4": 3.37, "B2GP-PLYP-D3(BJ)": 3.67}], "agreement": {"margin": 0.05, "all methods": {"on_each_member's_sign": {"agree": 36, "disagree": 0, "too_close_to_tell": 2}, "on_each_pair's_order": {"agree": 662, "disagree": 6, "too_close_to_tell": 35}}, "PBE0-D3(BJ) against ωB97M-V": {"on_each_member's_sign": {"agree": 37, "disagree": 0, "too_close_to_tell": 1}, "on_each_pair's_order": {"agree": 672, "disagree": 0, "too_close_to_tell": 31}, "mean_difference": -0.0463, "mean_absolute_difference_as_percent_of_the_mean_size": 4.1, "mean_absolute_difference_in_changes_between_members_as_percent_of_their_mean_size": 5.8}, "r²SCAN-D4 against ωB97M-V": {"on_each_member's_sign": {"agree": 36, "disagree": 0, "too_close_to_tell": 2}, "on_each_pair's_order": {"agree": 669, "disagree": 0, "too_close_to_tell": 34}, "mean_difference": -0.132, "mean_absolute_difference_as_percent_of_the_mean_size": 9.5, "mean_absolute_difference_in_changes_between_members_as_percent_of_their_mean_size": 7.0}, "B2GP-PLYP-D3(BJ) against ωB97M-V": {"on_each_member's_sign": {"agree": 37, "disagree": 0, "too_close_to_tell": 1}, "on_each_pair's_order": {"agree": 674, "disagree": 0, "too_close_to_tell": 29}, "mean_difference": 0.0416, "mean_absolute_difference_as_percent_of_the_mean_size": 3.9, "mean_absolute_difference_in_changes_between_members_as_percent_of_their_mean_size": 5.6}, "CCSD(T) against ωB97M-V": {"on_each_member's_sign": {"agree": 21, "disagree": 0}, "on_each_pair's_order": {"agree": 204, "disagree": 0, "too_close_to_tell": 6}, "mean_difference": 0.0386, "mean_absolute_difference_as_percent_of_the_mean_size": 3.4, "mean_absolute_difference_in_changes_between_members_as_percent_of_their_mean_size": 3.4}}}, {"quantity": "the threshold at 0 K of dissociative ionisation, in eV", "methods_and_checks": ["A threshold is the least energy that an electron has to bring for the parts at rest, with no barrier or resonance calculated, and a negative one means that the step gives out energy. Single points in PySCF, in a triple-zeta basis with diffuse functions (quadruple zeta for CCSD(T)), on ωB97X-D3(BJ) structures, with a shared spin–orbit shift and, unless the value is vertical, zero-point energy. A member may never have been made. Each ion has the lowest form that any start reached. Other isomers weren't searched for, and may lie lower. The check that follows covers only the members that are marked as within it. On 16 measured thresholds of dissociative ionisation (of halomethanes, three hydrides and three carbonyls), ωB97M-V is off by a mean of 0.25 eV (2.1%), which passes the limit of 3% that was set beforehand, as do its trends."], "members": [{"member": "e⁻ + InCpCl2 → InCl2⁺ + Cp + 2 e⁻ (X = Cp)", "ωB97M-V": 10.28, "PBE0-D3(BJ)": 10.27, "r²SCAN-D4": 10.29, "B2GP-PLYP-D3(BJ)": 10.44, "CCSD(T)": 10.4}, {"member": "e⁻ + InHCl2 → InCl2⁺ + H + 2 e⁻ (X = H)", "ωB97M-V": 10.98, "PBE0-D3(BJ)": 10.85, "r²SCAN-D4": 10.97, "B2GP-PLYP-D3(BJ)": 10.87, "CCSD(T)": 11.0}, {"member": "e⁻ + InMeCl2 → InCl2⁺ + CH3 + 2 e⁻ (X = Me)", "ωB97M-V": 10.8, "PBE0-D3(BJ)": 10.71, "r²SCAN-D4": 10.64, "B2GP-PLYP-D3(BJ)": 10.74, "CCSD(T)": 10.82}, {"member": "e⁻ + InEtCl2 → InCl2⁺ + C2H5 + 2 e⁻ (X = Et)", "ωB97M-V": 10.6, "PBE0-D3(BJ)": 10.51, "r²SCAN-D4": 10.44, "B2GP-PLYP-D3(BJ)": 10.59, "CCSD(T)": 10.66}, {"member": "e⁻ + In(CH2tBu)Cl2 → InCl2⁺ + CH2tBu + 2 e⁻ (X = CH2tBu, neopentyl)", "ωB97M-V": 10.79, "PBE0-D3(BJ)": 10.68, "r²SCAN-D4": 10.61, "B2GP-PLYP-D3(BJ)": 10.79}, {"member": "e⁻ + In(CH2SiMe3)Cl2 → InCl2⁺ + CH2SiMe3 + 2 e⁻ (X = CH2SiMe3, trimethylsilylmethyl)", "ωB97M-V": 10.89, "PBE0-D3(BJ)": 10.8, "r²SCAN-D4": 10.74, "B2GP-PLYP-D3(BJ)": 10.91}, {"member": "e⁻ + In(CH2Ph)Cl2 → InCl2⁺ + CH2Ph + 2 e⁻ (X = CH2Ph, benzyl)", "note": "In the reference determinant of B2GP-PLYP-D3(BJ), CH2Ph is a mixture of spins (⟨S²⟩ is 0.95, against 0.75 for a pure doublet), which makes B2GP-PLYP-D3(BJ) less sure.", "ωB97M-V": 10.27, "PBE0-D3(BJ)": 10.19, "r²SCAN-D4": 10.11, "B2GP-PLYP-D3(BJ)": 10.45}, {"member": "e⁻ + InPhCl2 → InCl2⁺ + Ph + 2 e⁻ (X = Ph)", "ωB97M-V": 11.23, "PBE0-D3(BJ)": 11.11, "r²SCAN-D4": 11.04, "B2GP-PLYP-D3(BJ)": 11.31, "CCSD(T)": 11.31}, {"member": "e⁻ + In(SiMe3)Cl2 → InCl2⁺ + SiMe3 + 2 e⁻ (X = SiMe3, trimethylsilyl)", "ωB97M-V": 11.01, "PBE0-D3(BJ)": 10.9, "r²SCAN-D4": 10.88, "B2GP-PLYP-D3(BJ)": 11.02, "CCSD(T)": 10.99}, {"member": "e⁻ + In(SiCl3)Cl2 → InCl2⁺ + SiCl3 + 2 e⁻ (X = SiCl3, trichlorosilyl)", "ωB97M-V": 10.66, "PBE0-D3(BJ)": 10.57, "r²SCAN-D4": 10.52, "B2GP-PLYP-D3(BJ)": 10.68, "CCSD(T)": 10.68}, {"member": "e⁻ + InFCl2 → InCl2⁺ + F + 2 e⁻ (X = F)", "ωB97M-V": 12.58, "PBE0-D3(BJ)": 12.44, "r²SCAN-D4": 12.65, "B2GP-PLYP-D3(BJ)": 12.54, "CCSD(T)": 12.66}, {"member": "e⁻ + InCl3 → InCl2⁺ + Cl + 2 e⁻ (X = Cl)", "ωB97M-V": 11.78, "PBE0-D3(BJ)": 11.73, "r²SCAN-D4": 11.84, "B2GP-PLYP-D3(BJ)": 11.72, "CCSD(T)": 11.8}, {"member": "e⁻ + InCl2Br → InCl2⁺ + Br + 2 e⁻ (X = Br)", "ωB97M-V": 11.22, "PBE0-D3(BJ)": 11.28, "r²SCAN-D4": 11.38, "B2GP-PLYP-D3(BJ)": 11.28, "CCSD(T)": 11.31}, {"member": "e⁻ + InCl2I → InCl2⁺ + I + 2 e⁻ (X = I)", "ωB97M-V": 10.65, "PBE0-D3(BJ)": 10.74, "r²SCAN-D4": 10.8, "B2GP-PLYP-D3(BJ)": 10.77, "CCSD(T)": 10.73}, {"member": "e⁻ + InCl2(NH2) → InCl2⁺ + NH2 + 2 e⁻ (X = NH2, amido)", "ωB97M-V": 11.04, "PBE0-D3(BJ)": 10.92, "r²SCAN-D4": 10.93, "B2GP-PLYP-D3(BJ)": 11.01, "CCSD(T)": 11.1}, {"member": "e⁻ + InCl2(NHtBu) → InCl2⁺ + NHtBu + 2 e⁻ (X = NHtBu, tert-butylamido)", "ωB97M-V": 10.84, "PBE0-D3(BJ)": 10.72, "r²SCAN-D4": 10.71, "B2GP-PLYP-D3(BJ)": 10.9}, {"member": "e⁻ + InCl2(NMe2) → InCl2⁺ + NMe2 + 2 e⁻ (X = NMe2, dimethylamido)", "ωB97M-V": 10.46, "PBE0-D3(BJ)": 10.34, "r²SCAN-D4": 10.31, "B2GP-PLYP-D3(BJ)": 10.54, "CCSD(T)": 10.6}, {"member": "e⁻ + InCl2(NEtMe) → InCl2⁺ + NEtMe + 2 e⁻ (X = NEtMe, ethylmethylamido)", "ωB97M-V": 10.47, "PBE0-D3(BJ)": 10.34, "r²SCAN-D4": 10.33, "B2GP-PLYP-D3(BJ)": 10.54, "CCSD(T)": 10.61}, {"member": "e⁻ + InCl2(NEt2) → InCl2⁺ + NEt2 + 2 e⁻ (X = NEt2, diethylamido)", "ωB97M-V": 10.47, "PBE0-D3(BJ)": 10.35, "r²SCAN-D4": 10.33, "B2GP-PLYP-D3(BJ)": 10.57}, {"member": "e⁻ + InCl2(NiPr2) → InCl2⁺ + NiPr2 + 2 e⁻ (X = NiPr2, diisopropylamido)", "ωB97M-V": 10.55, "PBE0-D3(BJ)": 10.42, "r²SCAN-D4": 10.38, "B2GP-PLYP-D3(BJ)": 10.64}, {"member": "e⁻ + InCl2(NC4H8) → InCl2⁺ + NC4H8 + 2 e⁻ (X = NC4H8, pyrrolidino)", "ωB97M-V": 10.41, "PBE0-D3(BJ)": 10.29, "r²SCAN-D4": 10.26, "B2GP-PLYP-D3(BJ)": 10.51, "CCSD(T)": 10.58}, {"member": "e⁻ + InCl2(NSi2H6) → InCl2⁺ + NSi2H6 + 2 e⁻ (X = NSi2H6, disilylamido)", "ωB97M-V": 11.31, "PBE0-D3(BJ)": 11.19, "r²SCAN-D4": 11.15, "B2GP-PLYP-D3(BJ)": 11.47, "CCSD(T)": 11.48}, {"member": "e⁻ + InCl2(hmds) → InCl2⁺ + hmds + 2 e⁻ (X = hmds, bis(trimethylsilyl)amido)", "ωB97M-V": 11.45, "PBE0-D3(BJ)": 11.33, "r²SCAN-D4": 11.3, "B2GP-PLYP-D3(BJ)": 11.62}, {"member": "e⁻ + InCl2(OH) → InCl2⁺ + OH + 2 e⁻ (X = OH, hydroxo)", "ωB97M-V": 11.57, "PBE0-D3(BJ)": 11.45, "r²SCAN-D4": 11.56, "B2GP-PLYP-D3(BJ)": 11.56, "CCSD(T)": 11.68}, {"member": "e⁻ + InCl2(OMe) → InCl2⁺ + OCH3 + 2 e⁻ (X = OMe, methoxo)", "ωB97M-V": 10.93, "PBE0-D3(BJ)": 10.78, "r²SCAN-D4": 10.87, "B2GP-PLYP-D3(BJ)": 11.01, "CCSD(T)": 11.11}, {"member": "e⁻ + InCl2(OEt) → InCl2⁺ + OEt + 2 e⁻ (X = OEt, ethoxo)", "note": "OEt keeps 1 imaginary mode, of up to 64i cm⁻¹, which pushing the atoms that way didn't remove.", "ωB97M-V": 10.95, "PBE0-D3(BJ)": 10.81, "r²SCAN-D4": 10.89, "B2GP-PLYP-D3(BJ)": 11.05, "CCSD(T)": 11.15}, {"member": "e⁻ + InCl2(OtBu) → InCl2⁺ + OtBu + 2 e⁻ (X = OtBu, tert-butoxo)", "ωB97M-V": 11.13, "PBE0-D3(BJ)": 10.99, "r²SCAN-D4": 11.06, "B2GP-PLYP-D3(BJ)": 11.24}, {"member": "e⁻ + InCl2(OCH2CF3) → InCl2⁺ + OCH2CF3 + 2 e⁻ (X = OCH2CF3, 2,2,2-trifluoroethoxo)", "ωB97M-V": 11.23, "PBE0-D3(BJ)": 11.03, "r²SCAN-D4": 11.16, "B2GP-PLYP-D3(BJ)": 11.29}, {"member": "e⁻ + InCl2(OPh) → InCl2⁺ + OPh + 2 e⁻ (X = OPh, phenoxo)", "note": "In the reference determinant of B2GP-PLYP-D3(BJ), OPh is a mixture of spins (⟨S²⟩ is 0.97, against 0.75 for a pure doublet), which makes B2GP-PLYP-D3(BJ) less sure.", "ωB97M-V": 10.3, "PBE0-D3(BJ)": 10.2, "r²SCAN-D4": 10.26, "B2GP-PLYP-D3(BJ)": 10.55}, {"member": "e⁻ + InCl2(OSiH3) → InCl2⁺ + SiH3O + 2 e⁻ (X = OSiH3, siloxo)", "ωB97M-V": 11.74, "PBE0-D3(BJ)": 11.6, "r²SCAN-D4": 11.66, "B2GP-PLYP-D3(BJ)": 11.86, "CCSD(T)": 11.93}, {"member": "e⁻ + InCl2(OSiMe3) → InCl2⁺ + OSiMe3 + 2 e⁻ (X = OSiMe3, trimethylsiloxo)", "ωB97M-V": 11.79, "PBE0-D3(BJ)": 11.65, "r²SCAN-D4": 11.7, "B2GP-PLYP-D3(BJ)": 11.92}, {"member": "e⁻ + InCl2(SMe) → InCl2⁺ + SMe + 2 e⁻ (X = SMe, methanethiolato)", "ωB97M-V": 10.89, "PBE0-D3(BJ)": 10.85, "r²SCAN-D4": 10.89, "B2GP-PLYP-D3(BJ)": 10.91, "CCSD(T)": 10.95}, {"member": "e⁻ + InCl2(StBu) → InCl2⁺ + StBu + 2 e⁻ (X = StBu, tert-butanethiolato)", "ωB97M-V": 11.03, "PBE0-D3(BJ)": 10.99, "r²SCAN-D4": 11.01, "B2GP-PLYP-D3(BJ)": 11.07}, {"member": "e⁻ + InCl2(hfac) → InCl2⁺ + hfac + 2 e⁻ (X = hfac, hexafluoroacetylacetonato)", "ωB97M-V": 11.88, "PBE0-D3(BJ)": 11.8, "r²SCAN-D4": 11.92, "B2GP-PLYP-D3(BJ)": 12.09}, {"member": "e⁻ + InCl2(Me-amd) → InCl2⁺ + Me-amd + 2 e⁻ (X = Me-amd, N,N'-dimethylacetamidinato)", "ωB97M-V": 11.62, "PBE0-D3(BJ)": 11.49, "r²SCAN-D4": 11.5, "B2GP-PLYP-D3(BJ)": 11.8}, {"member": "e⁻ + InCl2(iPr-amd) → InCl2⁺ + iPr-amd + 2 e⁻ (X = iPr-amd, N,N'-diisopropylacetamidinato)", "ωB97M-V": 11.78, "PBE0-D3(BJ)": 11.67, "r²SCAN-D4": 11.66, "B2GP-PLYP-D3(BJ)": 11.99}, {"member": "e⁻ + InCl2(dmae) → InCl2⁺ + dmae + 2 e⁻ (X = dmae, 2-dimethylaminoethoxo)", "ωB97M-V": 12.11, "PBE0-D3(BJ)": 11.84, "r²SCAN-D4": 11.81, "B2GP-PLYP-D3(BJ)": 12.31}, {"member": "e⁻ + InCl2(dmp) → InCl2⁺ + dmp + 2 e⁻ (X = dmp, 3-dimethylaminopropyl)", "ωB97M-V": 11.68, "PBE0-D3(BJ)": 11.53, "r²SCAN-D4": 11.48, "B2GP-PLYP-D3(BJ)": 11.74}], "agreement": {"margin": 0.05, "all methods": {"on_each_member's_sign": {"agree": 38, "disagree": 0}, "on_each_pair's_order": {"agree": 616, "disagree": 23, "too_close_to_tell": 64}}, "PBE0-D3(BJ) against ωB97M-V": {"on_each_member's_sign": {"agree": 38, "disagree": 0}, "on_each_pair's_order": {"agree": 649, "disagree": 2, "too_close_to_tell": 52}, "mean_difference": -0.106, "mean_absolute_difference_as_percent_of_the_mean_size": 1.0, "mean_absolute_difference_in_changes_between_members_as_percent_of_their_mean_size": 9.4}, "r²SCAN-D4 against ωB97M-V": {"on_each_member's_sign": {"agree": 38, "disagree": 0}, "on_each_pair's_order": {"agree": 638, "disagree": 8, "too_close_to_tell": 57}, "mean_difference": -0.0876, "mean_absolute_difference_as_percent_of_the_mean_size": 1.0, "mean_absolute_difference_in_changes_between_members_as_percent_of_their_mean_size": 16.7}, "B2GP-PLYP-D3(BJ) against ωB97M-V": {"on_each_member's_sign": {"agree": 38, "disagree": 0}, "on_each_pair's_order": {"agree": 641, "disagree": 3, "too_close_to_tell": 59}, "mean_difference": 0.0771, "mean_absolute_difference_as_percent_of_the_mean_size": 0.8, "mean_absolute_difference_in_changes_between_members_as_percent_of_their_mean_size": 15.3}, "CCSD(T) against ωB97M-V": {"on_each_member's_sign": {"agree": 21, "disagree": 0}, "on_each_pair's_order": {"agree": 189, "disagree": 2, "too_close_to_tell": 19}, "mean_difference": 0.0948, "mean_absolute_difference_as_percent_of_the_mean_size": 0.9, "mean_absolute_difference_in_changes_between_members_as_percent_of_their_mean_size": 12.5}}}, {"quantity": "the threshold at 0 K of dissociative attachment, with the electron on what remains, in eV", "methods_and_checks": ["A threshold is the least energy that an electron has to bring for the parts at rest, with no barrier or resonance calculated, and a negative one means that the step gives out energy. Single points in PySCF, in a triple-zeta basis with diffuse functions (quadruple zeta for CCSD(T)), on ωB97X-D3(BJ) structures, with a shared spin–orbit shift and, unless the value is vertical, zero-point energy. A member may never have been made. Each ion has the lowest form that any start reached. Other isomers weren't searched for, and may lie lower. Thresholds of attachment aren't checked against measurements."], "members": [{"member": "e⁻ + InCpCl2 → InCl2⁻ + Cp (X = Cp)", "ωB97M-V": -1.12, "PBE0-D3(BJ)": -1.08, "r²SCAN-D4": -1.15, "B2GP-PLYP-D3(BJ)": -1.03, "CCSD(T)": -1.08}, {"member": "e⁻ + InHCl2 → InCl2⁻ + H (X = H)", "ωB97M-V": -0.42, "PBE0-D3(BJ)": -0.5, "r²SCAN-D4": -0.47, "B2GP-PLYP-D3(BJ)": -0.6, "CCSD(T)": -0.48}, {"member": "e⁻ + InMeCl2 → InCl2⁻ + CH3 (X = Me)", "ωB97M-V": -0.6, "PBE0-D3(BJ)": -0.64, "r²SCAN-D4": -0.8, "B2GP-PLYP-D3(BJ)": -0.74, "CCSD(T)": -0.66}, {"member": "e⁻ + InEtCl2 → InCl2⁻ + C2H5 (X = Et)", "ωB97M-V": -0.8, "PBE0-D3(BJ)": -0.85, "r²SCAN-D4": -1.0, "B2GP-PLYP-D3(BJ)": -0.89, "CCSD(T)": -0.82}, {"member": "e⁻ + In(CH2tBu)Cl2 → InCl2⁻ + CH2tBu (X = CH2tBu, neopentyl)", "ωB97M-V": -0.61, "PBE0-D3(BJ)": -0.67, "r²SCAN-D4": -0.82, "B2GP-PLYP-D3(BJ)": -0.69}, {"member": "e⁻ + In(CH2SiMe3)Cl2 → InCl2⁻ + CH2SiMe3 (X = CH2SiMe3, trimethylsilylmethyl)", "ωB97M-V": -0.51, "PBE0-D3(BJ)": -0.55, "r²SCAN-D4": -0.7, "B2GP-PLYP-D3(BJ)": -0.56}, {"member": "e⁻ + In(CH2Ph)Cl2 → InCl2⁻ + CH2Ph (X = CH2Ph, benzyl)", "note": "In the reference determinant of B2GP-PLYP-D3(BJ), CH2Ph is a mixture of spins (⟨S²⟩ is 0.95, against 0.75 for a pure doublet), which makes B2GP-PLYP-D3(BJ) less sure.", "ωB97M-V": -1.13, "PBE0-D3(BJ)": -1.17, "r²SCAN-D4": -1.33, "B2GP-PLYP-D3(BJ)": -1.03}, {"member": "e⁻ + InPhCl2 → InCl2⁻ + Ph (X = Ph)", "ωB97M-V": -0.17, "PBE0-D3(BJ)": -0.24, "r²SCAN-D4": -0.4, "B2GP-PLYP-D3(BJ)": -0.16, "CCSD(T)": -0.17}, {"member": "e⁻ + In(SiMe3)Cl2 → InCl2⁻ + SiMe3 (X = SiMe3, trimethylsilyl)", "ωB97M-V": -0.39, "PBE0-D3(BJ)": -0.45, "r²SCAN-D4": -0.56, "B2GP-PLYP-D3(BJ)": -0.46, "CCSD(T)": -0.48}, {"member": "e⁻ + In(SiCl3)Cl2 → InCl2⁻ + SiCl3 (X = SiCl3, trichlorosilyl)", "ωB97M-V": -0.73, "PBE0-D3(BJ)": -0.79, "r²SCAN-D4": -0.92, "B2GP-PLYP-D3(BJ)": -0.79, "CCSD(T)": -0.8}, {"member": "e⁻ + InFCl2 → InCl2⁻ + F (X = F)", "ωB97M-V": 1.18, "PBE0-D3(BJ)": 1.09, "r²SCAN-D4": 1.21, "B2GP-PLYP-D3(BJ)": 1.06, "CCSD(T)": 1.18}, {"member": "e⁻ + InCl3 → InCl2⁻ + Cl (X = Cl)", "ωB97M-V": 0.38, "PBE0-D3(BJ)": 0.38, "r²SCAN-D4": 0.4, "B2GP-PLYP-D3(BJ)": 0.25, "CCSD(T)": 0.32}, {"member": "e⁻ + InCl2Br → InCl2⁻ + Br (X = Br)", "ωB97M-V": -0.18, "PBE0-D3(BJ)": -0.08, "r²SCAN-D4": -0.05, "B2GP-PLYP-D3(BJ)": -0.19, "CCSD(T)": -0.17}, {"member": "e⁻ + InCl2I → InCl2⁻ + I (X = I)", "ωB97M-V": -0.75, "PBE0-D3(BJ)": -0.61, "r²SCAN-D4": -0.64, "B2GP-PLYP-D3(BJ)": -0.7, "CCSD(T)": -0.75}, {"member": "e⁻ + InCl2(NH2) → InCl2⁻ + NH2 (X = NH2, amido)", "ωB97M-V": -0.36, "PBE0-D3(BJ)": -0.43, "r²SCAN-D4": -0.51, "B2GP-PLYP-D3(BJ)": -0.47, "CCSD(T)": -0.38}, {"member": "e⁻ + InCl2(NHtBu) → InCl2⁻ + NHtBu (X = NHtBu, tert-butylamido)", "ωB97M-V": -0.56, "PBE0-D3(BJ)": -0.63, "r²SCAN-D4": -0.73, "B2GP-PLYP-D3(BJ)": -0.57}, {"member": "e⁻ + InCl2(NMe2) → InCl2⁻ + NMe2 (X = NMe2, dimethylamido)", "ωB97M-V": -0.94, "PBE0-D3(BJ)": -1.01, "r²SCAN-D4": -1.12, "B2GP-PLYP-D3(BJ)": -0.94, "CCSD(T)": -0.87}, {"member": "e⁻ + InCl2(NEtMe) → InCl2⁻ + NEtMe (X = NEtMe, ethylmethylamido)", "ωB97M-V": -0.93, "PBE0-D3(BJ)": -1.01, "r²SCAN-D4": -1.11, "B2GP-PLYP-D3(BJ)": -0.93, "CCSD(T)": -0.86}, {"member": "e⁻ + InCl2(NEt2) → InCl2⁻ + NEt2 (X = NEt2, diethylamido)", "ωB97M-V": -0.93, "PBE0-D3(BJ)": -1.0, "r²SCAN-D4": -1.1, "B2GP-PLYP-D3(BJ)": -0.91}, {"member": "e⁻ + InCl2(NiPr2) → InCl2⁻ + NiPr2 (X = NiPr2, diisopropylamido)", "ωB97M-V": -0.85, "PBE0-D3(BJ)": -0.94, "r²SCAN-D4": -1.06, "B2GP-PLYP-D3(BJ)": -0.84}, {"member": "e⁻ + InCl2(NC4H8) → InCl2⁻ + NC4H8 (X = NC4H8, pyrrolidino)", "ωB97M-V": -0.99, "PBE0-D3(BJ)": -1.07, "r²SCAN-D4": -1.18, "B2GP-PLYP-D3(BJ)": -0.96, "CCSD(T)": -0.9}, {"member": "e⁻ + InCl2(NSi2H6) → InCl2⁻ + NSi2H6 (X = NSi2H6, disilylamido)", "ωB97M-V": -0.08, "PBE0-D3(BJ)": -0.16, "r²SCAN-D4": -0.28, "B2GP-PLYP-D3(BJ)": -0.01, "CCSD(T)": 0.01}, {"member": "e⁻ + InCl2(hmds) → InCl2⁻ + hmds (X = hmds, bis(trimethylsilyl)amido)", "ωB97M-V": 0.05, "PBE0-D3(BJ)": -0.03, "r²SCAN-D4": -0.14, "B2GP-PLYP-D3(BJ)": 0.15}, {"member": "e⁻ + InCl2(OH) → InCl2⁻ + OH (X = OH, hydroxo)", "ωB97M-V": 0.17, "PBE0-D3(BJ)": 0.1, "r²SCAN-D4": 0.13, "B2GP-PLYP-D3(BJ)": 0.09, "CCSD(T)": 0.2}, {"member": "e⁻ + InCl2(OMe) → InCl2⁻ + OCH3 (X = OMe, methoxo)", "ωB97M-V": -0.47, "PBE0-D3(BJ)": -0.57, "r²SCAN-D4": -0.57, "B2GP-PLYP-D3(BJ)": -0.47, "CCSD(T)": -0.37}, {"member": "e⁻ + InCl2(OEt) → InCl2⁻ + OEt (X = OEt, ethoxo)", "note": "OEt keeps 1 imaginary mode, of up to 64i cm⁻¹, which pushing the atoms that way didn't remove.", "ωB97M-V": -0.45, "PBE0-D3(BJ)": -0.54, "r²SCAN-D4": -0.54, "B2GP-PLYP-D3(BJ)": -0.42, "CCSD(T)": -0.33}, {"member": "e⁻ + InCl2(OtBu) → InCl2⁻ + OtBu (X = OtBu, tert-butoxo)", "ωB97M-V": -0.27, "PBE0-D3(BJ)": -0.37, "r²SCAN-D4": -0.37, "B2GP-PLYP-D3(BJ)": -0.23}, {"member": "e⁻ + InCl2(OCH2CF3) → InCl2⁻ + OCH2CF3 (X = OCH2CF3, 2,2,2-trifluoroethoxo)", "ωB97M-V": -0.17, "PBE0-D3(BJ)": -0.32, "r²SCAN-D4": -0.28, "B2GP-PLYP-D3(BJ)": -0.19}, {"member": "e⁻ + InCl2(OPh) → InCl2⁻ + OPh (X = OPh, phenoxo)", "note": "In the reference determinant of B2GP-PLYP-D3(BJ), OPh is a mixture of spins (⟨S²⟩ is 0.97, against 0.75 for a pure doublet), which makes B2GP-PLYP-D3(BJ) less sure.", "ωB97M-V": -1.09, "PBE0-D3(BJ)": -1.15, "r²SCAN-D4": -1.18, "B2GP-PLYP-D3(BJ)": -0.93}, {"member": "e⁻ + InCl2(OSiH3) → InCl2⁻ + SiH3O (X = OSiH3, siloxo)", "ωB97M-V": 0.34, "PBE0-D3(BJ)": 0.24, "r²SCAN-D4": 0.23, "B2GP-PLYP-D3(BJ)": 0.38, "CCSD(T)": 0.45}, {"member": "e⁻ + InCl2(OSiMe3) → InCl2⁻ + OSiMe3 (X = OSiMe3, trimethylsiloxo)", "ωB97M-V": 0.39, "PBE0-D3(BJ)": 0.29, "r²SCAN-D4": 0.26, "B2GP-PLYP-D3(BJ)": 0.45}, {"member": "e⁻ + InCl2(SMe) → InCl2⁻ + SMe (X = SMe, methanethiolato)", "ωB97M-V": -0.51, "PBE0-D3(BJ)": -0.5, "r²SCAN-D4": -0.55, "B2GP-PLYP-D3(BJ)": -0.56, "CCSD(T)": -0.53}, {"member": "e⁻ + InCl2(StBu) → InCl2⁻ + StBu (X = StBu, tert-butanethiolato)", "ωB97M-V": -0.37, "PBE0-D3(BJ)": -0.37, "r²SCAN-D4": -0.42, "B2GP-PLYP-D3(BJ)": -0.41}, {"member": "e⁻ + InCl2(hfac) → InCl2⁻ + hfac (X = hfac, hexafluoroacetylacetonato)", "ωB97M-V": 0.48, "PBE0-D3(BJ)": 0.44, "r²SCAN-D4": 0.48, "B2GP-PLYP-D3(BJ)": 0.62}, {"member": "e⁻ + InCl2(Me-amd) → InCl2⁻ + Me-amd (X = Me-amd, N,N'-dimethylacetamidinato)", "ωB97M-V": 0.22, "PBE0-D3(BJ)": 0.14, "r²SCAN-D4": 0.06, "B2GP-PLYP-D3(BJ)": 0.33}, {"member": "e⁻ + InCl2(iPr-amd) → InCl2⁻ + iPr-amd (X = iPr-amd, N,N'-diisopropylacetamidinato)", "ωB97M-V": 0.38, "PBE0-D3(BJ)": 0.31, "r²SCAN-D4": 0.22, "B2GP-PLYP-D3(BJ)": 0.52}, {"member": "e⁻ + InCl2(dmae) → InCl2⁻ + dmae (X = dmae, 2-dimethylaminoethoxo)", "ωB97M-V": 0.71, "PBE0-D3(BJ)": 0.49, "r²SCAN-D4": 0.37, "B2GP-PLYP-D3(BJ)": 0.83}, {"member": "e⁻ + InCl2(dmp) → InCl2⁻ + dmp (X = dmp, 3-dimethylaminopropyl)", "ωB97M-V": 0.28, "PBE0-D3(BJ)": 0.18, "r²SCAN-D4": 0.04, "B2GP-PLYP-D3(BJ)": 0.27}], "agreement": {"margin": 0.05, "all methods": {"on_each_member's_sign": {"agree": 34, "disagree": 1, "too_close_to_tell": 3}, "on_each_pair's_order": {"agree": 613, "disagree": 23, "too_close_to_tell": 67}}, "PBE0-D3(BJ) against ωB97M-V": {"on_each_member's_sign": {"agree": 37, "disagree": 0, "too_close_to_tell": 1}, "on_each_pair's_order": {"agree": 650, "disagree": 2, "too_close_to_tell": 51}, "mean_difference": -0.0597, "mean_absolute_difference_as_percent_of_the_mean_size": 13.6, "mean_absolute_difference_in_changes_between_members_as_percent_of_their_mean_size": 9.3}, "r²SCAN-D4 against ωB97M-V": {"on_each_member's_sign": {"agree": 35, "disagree": 0, "too_close_to_tell": 3}, "on_each_pair's_order": {"agree": 639, "disagree": 8, "too_close_to_tell": 56}, "mean_difference": -0.126, "mean_absolute_difference_as_percent_of_the_mean_size": 25.6, "mean_absolute_difference_in_changes_between_members_as_percent_of_their_mean_size": 16.9}, "B2GP-PLYP-D3(BJ) against ωB97M-V": {"on_each_member's_sign": {"agree": 36, "disagree": 0, "too_close_to_tell": 2}, "on_each_pair's_order": {"agree": 638, "disagree": 3, "too_close_to_tell": 62}, "mean_difference": 0.00184, "mean_absolute_difference_as_percent_of_the_mean_size": 12.3, "mean_absolute_difference_in_changes_between_members_as_percent_of_their_mean_size": 15.3}, "CCSD(T) against ωB97M-V": {"on_each_member's_sign": {"agree": 20, "disagree": 0, "too_close_to_tell": 1}, "on_each_pair's_order": {"agree": 188, "disagree": 2, "too_close_to_tell": 20}, "mean_difference": 0.0157, "mean_absolute_difference_as_percent_of_the_mean_size": 9.4, "mean_absolute_difference_in_changes_between_members_as_percent_of_their_mean_size": 12.6}}}]}